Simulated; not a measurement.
{"formula": "YCuS2", "space_group": "Pnma", "property": "point defect", "of": {"defect": "S vacancy", "site": ["S", "4c", 0.2979, 0.25, 0.2562]}, "method": {"name": "DD-RSH-CAM supercell at one k-point, with the atoms held where r²SCAN left them after a search in PBEsol, and corrected for its size", "program": "VASP 6.6.1, with our DFT code for the band gap and the permittivities, and pydefect 0.10.1 for the correction", "known_error": "Seven anion vacancies' levels were 0.2 eV from measured ones on average."}, "notes": ["Only the nearest neighbours are listed, so longer bonds may be left out.", "The remaining notes are on the crystal's structure and ground state.", "r²SCAN puts Cu's and Ag's filled d levels too high, so such a compound's gap is typically 0.6 to 1.1 eV too narrow, and can close."], "caution": "Some of these results are doubtful; see the notes after them.", "structure": {"cell": {"a": 13.454, "b": 3.946, "c": 6.245}, "sites": [["Y", "4c", 0.1345, 0.25, 0.0023], ["Cu", "4c", 0.4565, 0.25, 0.1218], ["S", "4c", 0.2979, 0.25, 0.2562], ["S", "4c", 0.4612, 0.25, 0.7461]], "relaxed_in": "r²SCAN", "starting_structure": "a measured one from the Crystallography Open Database"}, "values": {"host_band_gap_eV": 3.1, "stable_charges": [2, 1, 0], "further_charges_may_be_stable": true, "transition_levels": [{"charges": "+2/+1", "above_valence_band_eV": 1.64, "below_conduction_band_eV": 1.46}, {"charges": "+1/0", "above_valence_band_eV": 1.65, "below_conduction_band_eV": 1.45}]}, "ground_state": {"method": "r²SCAN", "program": "our DFT code", "energy_above_hull_meV_per_atom": 0, "magnetic_order": "none"}, "notes_on_the_results": {"notes": ["Charges from +2 to −2 were calculated, in a supercell of 64 atoms whose images lie 10.1 Å apart. There, at one mean-value k-point, away from Γ, VASP relaxed 13 defect structures with PBEsol, and then, with r²SCAN, the best at each charge that the defect held. A relaxation stops, often at its first step in the second functional, once it is predicted to gain under 4 meV more in the first or 8 meV in the second, and that gain is counted. One that runs out of steps may have up to 50 meV left. The size correction (after Kumagai and Oba) uses a static permittivity of 13.3 to 16.0 by axis. Of two sites it is on the one that is lowest at a charge of +2, by 0.27 eV in PBEsol. Its other charges were started only there, and on another site its levels may differ.", "VASP then ran DD-RSH-CAM on five of the defect's structures and on the perfect cell, with the atoms held. Those are the states that were stable in r²SCAN or might become so, and the hybrid hasn't tested any other charge. The valence-band top is the perfect cell's highest level, moved by r²SCAN's step from its k-point to the true top, and the gap of 3.1 eV is DD-RSH-CAM's by our DFT code. DD-RSH-CAM's share of exact exchange falls from 100% at short range to 14% at long range, which is the inverse of the crystal's electronic permittivity, and is half way between at 0.4 Å. In our tests DD-RSH-CAM gives Cu₂O its measured gap, but makes those of CuCl, CuBr and CuI 0.5 to 0.8 eV too wide.", "As the Fermi level rises through the gap, the defect's charge seems to go from +2 to +1, then 0. (+2/+1) lies 1.64 eV above the valence-band top and 1.46 eV below the conduction-band bottom. (+1/0) lies 1.65 eV above the valence-band top and 1.45 eV below the conduction-band bottom. No negative state was found to be stable in the gap (though the crossing (0/−1) lies only 0.05 eV inside the conduction band).", "Counting from the valence-band top, the study from r²SCAN's energies, in HSE06's gap of 2.7 eV, has (+2/0) at 1.31 eV. That puts (+2/0) 1.36 eV below HSE06's conduction-band bottom.", "At a charge of +2, its nearest Cu (at first 2.29 Å away) moves about 0.65 Å outwards, and its 3 nearest Y (at first 2.66 to 2.71 Å away) move about 0.3 Å outwards. At a charge of +1, with one unpaired electron and 58% of the atoms' spin on two Y, its nearest Cu (at first 2.29 Å away) moves about 0.15 Å outwards, and its 3 nearest Y (at first 2.66 to 2.71 Å away) move about 0.1 Å outwards. At a charge of 0, one Cu atom nearby moves 1.2 Å towards the site, and then has 1 S at 2.55 Å and 3 Y at 2.98 to 3.08 Å.", "The study in r²SCAN has these doubts, which the hybrid hasn't tested. A separate search, for the crystal's doping limits, found this defect lower, with a formation energy at the valence-band top of 5.16 eV at a charge of −1, 7.56 eV at −2 and 10.59 eV at −3, though perhaps on another site. So a stable charge or a level may be missing or wrong here.", "The charge +1 is stable by only 0.01 eV, which is within this method's error, so it may not be stable at all.", "Another form of this crystal is 1 meV per atom lower, so this one may be unstable to a distortion that this supercell can't hold."]}, "run_times": {"this_property": ["Our DFT code, r²SCAN DFPT permittivity and Born charges with their ground state (16 atoms, 48 k-points, further k-points of its own for the field's response): 52 s on 16 vCPUs (AMD EPYC).", "Our DFT code, RPA@r²SCAN dielectric matrix at one q-point with its ground state (16 atoms, 4 k-points, 1,383 empty bands, 150 eV screening cutoff): 49 s on 16 vCPUs (AMD EPYC).", "Our DFT code, DD-RSH-CAM single point (16 atoms, 30 k-points): 91 s on 16 vCPUs (AMD EPYC).", "Our DFT code, DD-RSH-CAM's screened stand-in single point with band energies (16 atoms, 30 k-points, bands at 4 k-points): 1.9 min on 16 vCPUs (AMD EPYC).", "Our DFT code, r²SCAN single point (16 atoms, 30 k-points): 10 s on 4 vCPUs (AMD EPYC).", "Our DFT code, HSE06 single point with band energies (16 atoms, 30 k-points, bands at 4 k-points): 1.8 min on 16 vCPUs (AMD EPYC).", "Our DFT code, r²SCAN single point with band energies (16 atoms, 64 k-points, bands at 4 k-points): 16 s on 4 vCPUs (AMD EPYC).", "Our DFT code, r²SCAN DFPT Γ-point phonons, permittivity and Born charges with their ground state (16 atoms, 48 k-points, further k-points of its own for the field's response): 88 s on 16 vCPUs (AMD EPYC).", "pydefect, finite-size charge corrections, 19 runs: 2 to 3 s each on 4 vCPUs, summing to 41 s.", "Its runs, timed or not, include those on the perfect crystal, and the semilocal search for the defect's structures."]}}